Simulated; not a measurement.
{"formula": "MnInBr3", "space_group": "Pnma", "property": "lattice thermal conductivity", "of": {"temperature_K": 300}, "method": {"name": "harmonic phonons by finite displacements in r²SCAN+U+rVV10", "program": "Our DFT code for the forces and phonopy 4.13 for the interpolation, with our own scripts for the force constants and sums", "known_error": "In our tests of r²SCAN, 11 of 136 crystals with a measured structure had an imaginary mode, and in 7 crystals whose lowest mode was at 20i to 73i cm⁻¹, VASP's lay within 9 cm⁻¹ of it."}, "notes": ["Wavevectors q are in the reciprocal axes of the conventional cell.", "The remaining notes are on the crystal's structure and ground state.", "In our tests on five chlorides and bromides, the gap in r²SCAN with a U was up to 1.5 eV too narrow.", "r²SCAN+U+rVV10 can choose the wrong magnetic order, or give one to a crystal that really has none."], "caution": "Some of these results are doubtful; see the notes after them.", "structure": {"cell": {"a": 9.398, "b": 3.961, "c": 15.195}, "sites": [["Mn", "4c", 0.1626, 0.25, 0.0559], ["In", "4c", 0.4611, 0.25, 0.8245], ["Br", "4c", 0.0241, 0.25, 0.8967], ["Br", "4c", 0.1706, 0.25, 0.4965], ["Br", "4c", 0.2792, 0.25, 0.2118]], "relaxed_in": "r²SCAN+U+rVV10 (U = 1.7 eV on Mn)", "starting_structure": "a calculated one from the Materials Project"}, "values": {"conductivity_W_per_m_K": null}, "ground_state": {"method": "r²SCAN+U+rVV10", "program": "our DFT code", "energy_above_hull_meV_per_atom": 0, "magnetic_order": "antiferromagnetic"}, "notes_on_the_results": {"notes": ["No conductivity was calculated, since the Boltzmann equation needs every phonon to be real.", "There are imaginary modes at 2 of the 8 wavevectors that were calculated. The lowest calculated mode is 10i cm⁻¹ at q = (0, 1/2, 1/2). It has 68% of its kinetic energy on Br and 30% on In. Br moves furthest. So the crystal would probably distort at 0 K, unless zero-point motion prevents it. Heat can make such a structure stable, which harmonic phonons can't show."]}, "run_times": {"this_property": ["Our DFT code, r²SCAN+U+rVV10 single point, 83 runs (spin-polarised): from 23 s (20 atoms, 48 k-points) to 1.9 min (40 atoms, 24 k-points) on 16 vCPUs (AMD EPYC), summing to 97 min.", "Our DFT code, PBEsol+U single point (20 atoms, 20 k-points, spin-polarised): 16 s on 4 vCPUs (Intel Xeon Gold 6455B).", "Our DFT code, PBEsol+U relaxation (20 atoms, 20 k-points, spin-polarised, 6 steps): 59 s on 4 vCPUs (Intel Xeon 6975P-C).", "Our DFT code, PBEsol+U relaxation (20 atoms, 72 k-points, spin-polarised, 2 steps): 3 s on one H100 GPU.", "Our DFT code, PBEsol+U single point with band energies, 4 runs (20 atoms, 72 k-points, spin-polarised): from 12 s (bands at 12 k-points) to 19 s (bands at 48 k-points) on 16 vCPUs (AMD EPYC), summing to 58 s.", "Our DFT code, PBEsol+U single point with band energies, 2 runs (20 atoms, 72 k-points, spin-polarised): 37 s (bands at 19 k-points) and 56 s (bands at 16 k-points) on 4 vCPUs (Intel Xeon 6975P-C).", "Our DFT code, PBEsol+U DFPT permittivity and Born charges with their ground state (20 atoms, 36 k-points, 336-point k-mesh for the field's response in a reduced basis, spin-polarised): 7.0 min on 32 vCPUs (Intel Xeon).", "phonopy, phonon spectrum and thermal properties from given force constants (20 atoms): 3 s on 4 vCPUs (AMD EPYC).", "phonopy, phonon density of states from given force constants (20 atoms): 2 s on 4 vCPUs (AMD EPYC).", "Together these used 30 vCPU-hours and 3 s of an H100."]}}